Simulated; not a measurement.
{"formula": "La2BiF11", "space_group": "Ibam", "property": "refractive index and optical absorption", "method": {"name": "r²SCAN by independent particles, moved to HSE06's gap, without excitons, local fields, phonons or spin–orbit coupling", "program": "dft", "known_error": "In our tests on 54 crystals with direct gaps over 1.2 eV, it missed the refractive index measured below the gap by 3% on average, while Abbe numbers were about a quarter too high, and absorption near the edge was often only half the measured."}, "notes": ["If p, d or f levels of Bi form a band edge, spin–orbit coupling mixes them, which can brighten a weak or forbidden transition, though not one that parity forbids. r²SCAN misplaces the f levels of La, so the transitions from or to them are unreliable.", "The onsets share the error of HSE06's gap. In our tests on 150 semiconductors to which it gave 1 to 4 eV, HSE06 missed the measured gap by 0.3 eV on average, and was up to about 1 eV too narrow in ionic ones.", "The remaining notes are on the crystal's structure and ground state.", "The gap of a halide in r²SCAN is typically 25 to 35% too narrow, by our tests."], "values": {"refractive_index_at_long_wavelengths": 1.54, "electronic_permittivity": 2.36, "refractive_index_at_589_nm": 1.56, "refractive_index_at_589_nm_by_polarisation": {"along a": 1.59, "along b": 1.57, "along c": 1.52}, "birefringence_at_long_wavelengths": 0.069, "birefringence_at_589_nm": 0.072, "abbe_number": 31, "onset_of_direct_absorption_at_1_per_μm_eV": 3.95, "onset_above_band_gap_eV": 0.54, "onset_of_direct_absorption_at_10_per_μm_eV": 4.6, "direct_absorption_at_589_nm_per_μm": 0, "efficiency_of_an_ideal_solar_cell_0.5_μm_thick_by_direct_absorption_percent": 0.3}, "structure": {"cell": {"a": 8.489, "b": 10.727, "c": 10.908}, "sites": [["La", "8j", 0.1418, 0.3175, 0], ["Bi", "4a", 0, 0, 0.25], ["F", "4d", 0.5, 0, 0], ["F", "8j", 0.1257, 0.7168, 0], ["F", "16k", 0.0857, 0.1558, 0.1514], ["F", "16k", 0.1909, 0.062, 0.3566]], "relaxed_in": "r²SCAN", "starting_structure": "a calculated one from the Alexandria database"}, "ground_state": {"method": "r²SCAN", "program": "dft", "energy_above_hull_meV_per_atom": 93, "magnetic_order": "none"}, "notes_on_the_results": {"notes": ["Every transition is moved up by 1.20 eV, which makes the least direct gap 3.41 eV, as in HSE06. That is also its band gap.", "The transition across r²SCAN's least direct gap, at Γ, is forbidden or nearly so: its Kane energy 2|p|²/m is under 0.01 eV. No transition at that point up to 3.0 eV higher has a mean Kane energy of 1 eV.", "Direct absorption that is under 1 per μm, but can still matter in a thick piece, begins at the least direct gap of 3.41 eV.", "The polarisations' onsets lie close together: their spread, from where one reaches 1 per μm to where all do, is 0.02 eV.", "Up to 10 eV, the mean ε₂, smoothed by 0.1 eV, has peaks of 0.96 at 5.0 eV, 3.4 at 7.7 eV and 0.80 at 9.1 eV."]}, "run_times": {"this_property": ["HSE06 single point with band energies (28 atoms, 3×3×3 k-mesh, bands at 6 k-points): 41 s on 16 vCPUs (AMD EPYC).", "r²SCAN single point with independent-particle optics (28 atoms, 32 k-points, 16-point k-mesh for the optics, 261 bands, k·p interpolation between the k-points): 2.2 min on 4 vCPUs (AMD EPYC).", "r²SCAN single point with independent-particle optics (28 atoms, 32 k-points, 1 k-point for the optics, 91 empty bands): 56 s on 4 vCPUs (AMD EPYC).", "Together these used 23 vCPU-minutes."]}}